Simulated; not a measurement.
{"subject": "Diffusion of one H adatom on bare β-Si₃N₄(0001)", "series": ["Adatoms on bare β-Si₃N₄(0001), in which the adatom changes", "H adatoms on bare faces of compounds and semiconductors, in which the substrate changes"], "substrate": "The cell has H₁₈N₆₀Si₄₅ and one adatom, in 13.16 × 13.16 Å at 120°, and is 22.8 Å high. The slab was cut from the bulk crystal, with five atomic planes. Its lowest layers are held at the bulk's places, and their cut bonds are capped with H. Its top was annealed with the learned potential PET-MAD-S 1.6, and r²SCAN+rVV10 then chose among several forms. Its lattice constants are r²SCAN+rVV10's. This is the cleaved face, whose threefold Si and twofold N atoms have states in the gap. The crystal's own narrow channels run straight through the slab, to its held back. So a structure in which the slab's atoms have moved far can count some of that gain as binding. The clean slab was relaxed in each semilocal method, also from one random shake, which found nothing lower by over 0.02 eV.", "method": {"r²SCAN+rVV10": "Plane-wave PAW in the DFT code, with a cutoff of 510 eV (the middle of a smooth one), 2 × 2 k-points centred on Γ, Gaussian smearing of 0.01 eV extrapolated to zero, and a dipole correction. Spin is collinear, with a free moment. Each site and saddle is converged to 0.03 eV/Å on DFT's own forces, and each saddle's DFT curvature along its path is negative or nearly zero, unless a doubt says otherwise. Forces had an SCF tolerance of 1e-6 eV an atom, which is looser than the default. Each energy had the default, and the program's search for lower electronic states.", "rev-vdW-DF2": "Converged in the same way in the same cell, with a cutoff of 510 eV. Its points began at r²SCAN+rVV10's, and it had no search of its own for other sites or paths.", "PBEsol": "Converged in the same way in the same cell, with a cutoff of 510 eV. Its points began at r²SCAN+rVV10's, and it had no search of its own for other sites or paths.", "HSE06+D3(BJ)": "Single points on r²SCAN+rVV10's structures, at 510 eV, with the search for lower electronic states. D3 has its published weights, under which its coefficients can jump along a path, so the barriers are HSE06's without it. Only each route's highest saddle was repeated.", "search": "The learned potential PET-MAD-S v1.6.0, corrected to this case's 60 r²SCAN+rVV10 points, proposed the structures. From 17 unlike places it found 2 sites and traced 3 paths between sites. Exchange with the surface's atoms isn't covered. Every energy here is DFT's, but which sites a saddle joins, and the stability of each point in other directions, rest on that corrected potential. Further rounds let routes stop at minima beneath the surface that lie above the lowest site, but DFT converged no lower route, so the sites and routes are the earlier rounds'.", "left_out": "The energies have no zero-point or thermal part, and no spin–orbit coupling. The cell is neutral, and the surface has no defects but those named."}, "known_errors": ["Against 87 measured barriers on flat faces, mostly of metals, r²SCAN+rVV10's median error is 26% (0.08 eV), more often too high than too low, which misses our mark of 20%. Between cases that share an adatom or a substrate and differ by over 0.1 eV, it has the right order in 169 of 186 pairs, with a mean error of 47% of the mean difference. The measurements have errors too, and those of different laboratories sometimes differ severalfold. Only 9 of them aren't on metals (Ge(001), Si(001), TiO2(110), graphene), and there the median error is 31% (0.09 eV), or 26% in PBEsol.", "Against 26 measured adsorption energies of metal atoms, nearly all on metals, r²SCAN+rVV10's median error is 26% (0.53 eV; always guessing the measured median gives 15%), and it binds too strongly in 21. That misses our mark of 10%.", "A harder search from other starts, begun on another potential, was made for 19 random cases of this sort (4 slower ones, on the less symmetric faces above all, had not ended, and may do worse). It changed 1 of 18 barriers by over 0.03 eV (+0.12 eV), and 3 more had a value in only one of the searches. Rearranged structures are only met by chance, and it met one over 0.1 eV below the usual search's lowest in 4 of those cases. In one its lowest site was 0.1 eV (3%) lower.", "Thicker or wider slabs of this sort weren't tried with an adatom."], "meanings": "An adsorption energy is from the clean slab and the free atom, and is negative where the atom binds. A barrier for hopping is the highest saddle on the lowest route that was found from the adatom's lowest site to a copy of it, less that site's energy. A structure counts as rearranged, and not as a site, if an atom of the slab has left its place, or if the adatom lies over 2 Å below where it would touch the slab from above (by covalent radii).", "energies_eV": {"barrier for hopping, in the easiest direction": {"r²SCAN+rVV10": 2.266, "rev-vdW-DF2": 2.179, "PBEsol": 2.148, "HSE06": 2.367}, "adsorption energy": {"r²SCAN+rVV10": -3.401, "rev-vdW-DF2": -3.332, "PBEsol": -3.3, "HSE06+D3(BJ)": -3.344}}, "agreement_between_methods": ["The barrier for hopping spans 0.219 eV among these 4 methods, or 10% of their mean size.", "The adsorption energy spans 0.101 eV among these 4 methods, or 3% of their mean size.", "They agree on the sign of each energy that more than one of them gives."], "rates_per_second": {"about": "At 25, 100, 250 and 400 °C, for crossing one copy of that saddle from the site that its barrier counts from, by transition-state theory with no tunnelling or recrossing. Every method takes r²SCAN+rVV10's prefactors, which treat the adatom alone, on a held slab, as a quantum harmonic oscillator. The prefactors haven't been checked against measurements, and an error of 0.1 eV in a barrier changes a rate 49-fold at 25 °C and 5.6-fold at 400 °C.", "hopping, in the easiest direction": {"prefactor": "2.5e15, 8.9e14, 2.9e14, 1.6e14 (from vibrations of 14.1, 32.3 and 102.1 THz at the site, and 18.3 and 55.0 THz across the saddle)", "r²SCAN+rVV10": "1.2e-23, 2.2e-16, 4.3e-8, 1.8e-3", "rev-vdW-DF2": "3.7e-22, 3.3e-15, 3.0e-7, 7.9e-3", "PBEsol": "1.2e-21, 8.7e-15, 5.9e-7, 1.4e-2", "HSE06": "2.4e-25, 9.6e-18, 4.6e-9, 3.1e-4", "fastest_over_slowest": "5.0e3, 9.1e2, 1.3e2, 44"}}, "routes_in_r²SCAN+rVV10": {"barrier for hopping, in the easiest direction": "Routes of this height span the whole plane. On the corrected potential one of them has 3 moves, of 2.4, 3.0 and 3.2 Å, and advances by (-6.6, 3.8) Å."}, "sites_and_saddles_in_r²SCAN+rVV10": {"lowest site": {"nearest_neighbours_A": "1 N at 1.01", "height_over_the_clean_slab's_outermost_atom_A": 0.53, "most_displaced_atom_of_the_slab": "Si, by 0.42 Å", "adatom's_Bader_charge_e": 0.4, "adatom's_Hirshfeld_moment_muB": 0.0, "cell's_moment_muB": 1.0, "highest_filled_and_lowest_empty_level_at_the_sampled_k_points_from_the_vacuum_eV": {"r²SCAN+rVV10": [-5.48, -3.25], "HSE06+D3(BJ)": [-5.87, -2.96]}, "atoms_around_the_adatom_A": "H 0.00 0.00 0.00; N 0.45 -0.44 -0.80; Si -0.53 -0.40 -2.21; Si 2.16 -0.68 -0.69; N -1.54 0.99 -2.17; N 2.85 1.00 -0.53; N -1.60 -1.78 -2.24; N 0.89 2.30 -2.25; Si 2.06 2.44 -1.02; Si -0.84 2.57 -2.15; Si -2.07 -2.85 -1.01; N -1.28 3.37 -0.74; N 2.61 -1.41 -2.21; N 0.42 -0.45 -3.67; N -3.73 0.00 -0.74; Si -3.26 0.80 -2.15"}, "saddle of the hop": {"energy_over_the_lowest_site_eV": 2.266, "nearest_neighbours_A": "1 N at 1.52, 1 Si at 1.59", "height_over_the_clean_slab's_outermost_atom_A": 0.58, "most_displaced_atom_of_the_slab": "Si, by 0.22 Å", "adatom's_Bader_charge_e": -0.18, "adatom's_Hirshfeld_moment_muB": 0.1, "cell's_moment_muB": 1.0, "highest_filled_and_lowest_empty_level_at_the_sampled_k_points_from_the_vacuum_eV": {"r²SCAN+rVV10": [-5.93, -4.07], "HSE06+D3(BJ)": [-6.34, -3.75]}, "adatom's_rough_share_of_the_motion_along_the_path": 0.64, "atoms_around_the_adatom_A": "H 0.00 0.00 0.00; N -0.65 1.10 -0.82; Si 1.02 0.84 -0.88; N 1.59 0.02 -2.28; Si -1.60 1.00 -2.24; N 1.81 2.39 -0.57; N 1.80 -2.41 -0.81; N -2.65 -0.39 -2.28; Si 2.26 -1.60 -2.20; Si -3.14 -1.45 -1.05; N -2.34 -2.82 -0.80; N -0.64 0.94 -3.72; Si 1.09 0.79 -3.74; Si 0.97 -3.76 -1.05; Si 0.98 3.83 -1.05"}, "other site 1": {"energy_over_the_lowest_site_eV": 0.785, "nearest_neighbours_A": "1 Si at 1.46", "height_over_the_clean_slab's_outermost_atom_A": 0.99, "most_displaced_atom_of_the_slab": "Si, by 0.39 Å", "adatom's_Bader_charge_e": -0.68, "adatom's_Hirshfeld_moment_muB": 0.0, "cell's_moment_muB": 1.0, "highest_filled_and_lowest_empty_level_at_the_sampled_k_points_from_the_vacuum_eV": {"r²SCAN+rVV10": [-6.24, -5.68]}, "atoms_around_the_adatom_A": "H 0.00 0.00 0.00; Si 0.89 0.01 -1.16; N 1.98 -1.41 -1.00; N 0.00 -0.01 -2.66; N 1.86 1.43 -1.27; N -2.26 0.97 -1.23; N -0.46 -2.82 -1.23; Si -1.74 0.17 -2.62; Si 1.12 -2.83 -1.45; N -2.43 -1.41 -2.67; Si -2.97 2.38 -1.46; Si -1.40 -2.80 -2.61; Si 3.62 -1.46 -1.48"}}, "clean_surface": {"band_edges_on_a_Γ_centred_3x3_mesh_from_the_vacuum_eV": {"r²SCAN+rVV10": [-6.19, -3.34], "HSE06+D3(BJ)": [-6.75, -3.02]}, "the_same_at_the_k_points_of_the_adatom's_runs,_which_can_miss_the_edges": {"r²SCAN+rVV10": [-6.19, -3.35], "HSE06+D3(BJ)": [-6.75, -3.03]}}, "free_atom": {"moment_muB": {"r²SCAN+rVV10": 1.0, "rev-vdW-DF2": 1.0, "PBEsol": 1.0, "HSE06+D3(BJ)": 1.0}}, "run_times": ["r²SCAN+rVV10 relaxation of a clean slab (123 atoms): 97 s on 16 vCPUs (AMD EPYC).", "search for sites and paths on the learned potential PET-MAD-S v1.6.0 (124 atoms): 376 s on 16 vCPUs (Intel Xeon).", "r²SCAN+rVV10 single points that steer the search in the DFT code, 14 runs (124 atoms): 65 to 389 s each on 16 vCPUs (AMD EPYC, AMD EPYC 9755, Intel Xeon, Intel Xeon 6975P-C).", "search for sites and paths on the learned potential PET-MAD-S v1.6.0, corrected to the DFT points so far, 6 runs (124 atoms): 803 to 3,962 s each on 16 vCPUs (AMD EPYC, Intel Xeon).", "r²SCAN+rVV10 points that settle a minimum, and its search for lower states, in the DFT code, 3 runs (124 atoms): 561 to 986 s each on 16 vCPUs (AMD EPYC 9755, Intel Xeon).", "r²SCAN+rVV10 points that settle a saddle, and its search for lower states, in the DFT code, 2 runs (124 atoms): 173 to 1,065 s each on 16 vCPUs (AMD EPYC).", "r²SCAN+rVV10 single point of a clean slab, with the search for lower states, in the DFT code (123 atoms): 93 s on 16 vCPUs (AMD EPYC).", "r²SCAN+rVV10 states of a free atom in the DFT code (1 atoms): 43 s on 8 vCPUs (AMD EPYC).", "r²SCAN+rVV10 single point of a clean slab, for its band edges, in the DFT code (123 atoms): 9 s on one H200.", "r²SCAN+rVV10 single points for the adatom's vibrations in the DFT code, 2 runs (124 atoms): 272 to 542 s each on 16 vCPUs (Intel Xeon).", "rev-vdW-DF2 relaxation of a clean slab, 2 runs (123 atoms): 43 to 146 s each on 16 vCPUs (AMD EPYC).", "rev-vdW-DF2 single point of a clean slab, with the search for lower states, in the DFT code (123 atoms): 86 s on 16 vCPUs (AMD EPYC).", "rev-vdW-DF2 states of a free atom in the DFT code (1 atoms): 23 s on 8 vCPUs (AMD EPYC).", "rev-vdW-DF2 points that settle a minimum, and its search for lower states, in the DFT code (124 atoms): 144 s on 16 vCPUs (AMD EPYC).", "rev-vdW-DF2 points that settle a saddle, and its search for lower states, in the DFT code (124 atoms): 377 s on 16 vCPUs (Intel Xeon 6975P-C).", "PBEsol relaxation of a clean slab, 2 runs (123 atoms): 29 to 96 s each on 16 vCPUs (AMD EPYC).", "PBEsol single point of a clean slab, with the search for lower states, in the DFT code (123 atoms): 79 s on 16 vCPUs (AMD EPYC).", "PBEsol states of a free atom in the DFT code (1 atoms): 8 s on 8 vCPUs (AMD EPYC).", "PBEsol points that settle a minimum, and its search for lower states, in the DFT code (124 atoms): 233 s on 16 vCPUs (Intel Xeon).", "PBEsol points that settle a saddle, and its search for lower states, in the DFT code (124 atoms): 317 s on 16 vCPUs (Intel Xeon).", "HSE06+D3(BJ) single point of a clean slab, with the search for lower states, in the DFT code (123 atoms): 34 s on one H100.", "HSE06+D3(BJ) states of a free atom in the DFT code (1 atoms): 17 s on 8 vCPUs (AMD EPYC).", "HSE06+D3(BJ) single point of a clean slab, for its band edges, in the DFT code (123 atoms): 9 s on one H100.", "HSE06+D3(BJ) single points, with the search for lower states, in the DFT code (124 atoms): 56 s on one H100."]}